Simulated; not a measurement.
{"formula": "Cs3Nb2OCl10", "space_group": "I4/mmm", "property": "orbital make-up of the electronic states", "method": {"name": "r²SCAN+rVV10, with Löwdin's projections of the states", "program": "our DFT code", "known_error": "In our tests on 61 crystals, our DFT code and VASP agreed within 0.05 eV on a centre and 1 point on a share nine times in ten, but another choice of orbitals often changes a share by 10 to 60% of itself, and typically moves a centre by 0.1 eV, or by 0.3 for an early metal's d and 0.7 for a metal's p."}, "notes": ["Our DFT code projects the states on free atoms' orbitals, made orthogonal by Löwdin's method, and our own script averages over energy, so counts and shares are approximate.", "A shell's centre is the mean energy of the middle 80% of its filled states, over all its element's atoms, and its marks are the means around their 10% and 90% points. Its count includes its share of the bonds, so a formally empty shell has one too.", "What a shell has below the lowest energy that is counted, as in the 2s bands of N, O and F, is left out, so its count can be short.", "Energies are from the valence-band top, and states are counted down to −12 eV, or −17 for Cs 5p. A shell may have gaps between its marks, so its centre is a mean and needn't be a level. Weight in a distant band can pull a mark far out, and the centre too.", "The shares of the highest filled and the lowest empty state are means over any states that are degenerate with them. Those within 0.3 eV can differ, since a flatter band nearby can outweigh that state.", "The rest of the states lies in shells that aren't named, such as most elements' outer s, or in no orbital, as between the atoms. Most metals' empty p shells aren't projected on, so their neighbours' counts and shares take in part of that weight.", "The empty d shell of Cs isn't projected on, so the other atoms' shares take in part of that weight.", "These states are calculated without spin–orbit coupling, which would split Cs 5p.", "The remaining notes are on the crystal's structure and ground state.", "r²SCAN+rVV10 can choose the wrong magnetic order, or give one to a crystal that really has none."], "caution": "The crystal's structure or ground state is in some doubt; see the notes after the results.", "structure": {"cell": {"a": 7.388, "c": 17.79}, "sites": [["Cs", "2a", 0, 0, 0], ["Cs", "4d", 0, 0.5, 0.25], ["Nb", "4e", 0, 0, 0.3942], ["O", "2b", 0, 0, 0.5], ["Cl", "4e", 0, 0, 0.2541], ["Cl", "16m", 0.23, 0.23, 0.3886]], "relaxed_in": "r²SCAN+rVV10", "starting_structure": "a calculated one, made by putting other elements into a structure from the Materials Project or the Crystallography Open Database and relaxing it with the learned potential PET-OMat"}, "values": {"filled_shells": {"Cs 5p": {"electrons_per_atom": 6.0, "centre_eV": -8.11, "lower_mark_eV": -8.3, "upper_mark_eV": -7.5}, "Nb 4d": {"electrons_per_atom": 3.0, "centre_eV": -4.9, "lower_mark_eV": -6.5, "upper_mark_eV": -1.2}, "O 2p": {"electrons_per_atom": 4.6, "centre_eV": -5.59, "lower_mark_eV": -7.1, "upper_mark_eV": -3.3}, "Cl 3p": {"electrons_per_atom": 5.5, "centre_eV": -3.7, "lower_mark_eV": -5.3, "upper_mark_eV": -2.7}}, "shares_within_0.3_eV_of_the_valence_band_top_percent": {"Nb 4d": 73, "Cl 3p": 24, "the rest": 3}, "shares_within_0.3_eV_of_the_conduction_band_bottom_percent": {"Nb 4d": 73, "Cl 3p": 23, "the rest": 5}, "shares_of_the_highest_filled_state_percent": {"Nb 4d": 72, "Cl 3p": 26, "the rest": 2}, "shares_of_the_lowest_empty_state_percent": {"Nb 4d": 71, "Cl 3p": 19, "the rest": 10}, "other_spins_edge_below_the_valence_band_top_eV": 2.45, "other_spins_edge_above_the_conduction_band_bottom_eV": 0.24, "top_and_bottom_have_opposite_spins": false}, "ground_state": {"method": "r²SCAN+rVV10", "program": "our DFT code", "energy_above_hull_meV_per_atom": 4, "magnetic_order": "ferromagnetic", "kind_of_order_is_decided_in_this_method": false}, "notes_on_the_results": {"notes": ["The highest energy at which Cs 5p holds most of the states is −7.95 eV, and the next band begins 0.80 eV above that.", "The remaining notes are on the crystal's structure and ground state.", "The magnetic order is undecided, since the lowest states are too close to rank with confidence.", "In r²SCAN+rVV10, a gap as narrow as this crystal's is often half the real one, or less."]}, "run_times": {"this_property": ["Our DFT code, r²SCAN+rVV10 single point with density of states (16 atoms, 5×5×5 k-mesh, 8×8×8 k-mesh for the density of states, spin-polarised): 1.9 min on 16 vCPUs (Intel Xeon)."]}}